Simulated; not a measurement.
{"formula": "SrAuGa3", "space_group": "Cmcm", "property": "Mössbauer parameters", "of": {"nucleus": "197Au"}, "method": {"name": "r²SCAN", "program": "dft", "known_error": "Those of linear gold(I) were 11 to 38% too small, and those of square-planar gold(III) up to 1.9 mm/s off, most of all where the measured one is near zero."}, "notes": ["Spin–orbit coupling is left out, which can move the gradients at and beside Au. In our tests it moved some heavy elements' by next to nothing, and Bi's in Bi₂Se₃ by over half.", "The line was fitted to shifts from −1.47 to +2.45 mm/s, so one outside that range may be further off."], "structure": {"cell": {"a": 6.303, "b": 10.867, "c": 6.143}, "sites": [["Sr", "4c", 0, 0.242, 0.25], ["Au", "4c", 0, 0.8782, 0.25], ["Ga", "4c", 0, 0.6421, 0.25], ["Ga", "8e", 0.2673, 0, 0]], "relaxed_in": "r²SCAN", "starting_structure": "a guess, made by putting other elements into another crystal's structure, and relaxing or resizing it with learned potentials"}, "values": {"sites": {"Au": {"isomer_shift_mm_per_s": null, "quadrupole_splitting_mm_per_s": 1.29, "Vzz_1e21_V_per_m2": 12.1, "asymmetry": 0.15, "Vzz_axis": "along c"}}}, "ground_state": {"method": "r²SCAN", "program": "dft", "energy_above_hull_meV_per_atom": 0, "magnetic_order": "none"}, "notes_on_the_results": {"notes": ["The parameters are for atoms at rest. Velocities are for the γ ray of 77.3 keV. The splitting has the sign of eQVzz, for the ground level's tabulated quadrupole moment Q of +547 mb (Stone, IAEA, INDC(NDS)-0833, 2021).", "At Au the isomer shift comes out as +4.18 mm/s.", "By Löwdin's projections in the DFT code, Au's d orbitals hold 9.56 electrons, and dxy + dx²−y² − (dxz + dyz)/2 − dz² is 0.00, with z along the axis of Vzz. These counts move charge from anions to cations, so they compare only between sites with like neighbours, and to about 0.03 electron. A positive imbalance makes Vzz more positive, but uneven p orbitals, which aren't counted, often outweigh it.", "The isomer shift is against a source in Pt, from the density at the nucleus by a straight line that is fitted to the measured shifts of 12 sites. It misses those by nearly a fifth of their range, so the shift isn't given as a value."]}, "run_times": {"this_property": ["r²SCAN single point with electric field gradients (10 atoms, 2,000 k-points): 74 s on 4 vCPUs (Intel Xeon).", "r²SCAN single point with electric field gradients on a coarser k-mesh as a check (10 atoms, 900 k-points): 92 s on 4 vCPUs (Intel Xeon).", "r²SCAN single point (10 atoms, 448 k-points): 39 s on 4 vCPUs (AMD EPYC).", "Together these used 14 vCPU-minutes."]}}